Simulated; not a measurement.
{"formula": "FeCrF5", "space_group": "P-1", "property": "effective masses", "method": {"name": "r²SCAN+U without spin–orbit coupling or phonons, as the bare bands' conductivity masses, averaged over each edge's carriers at 300 K", "program": "The DFT code and BoltzTraP2 26.3.1"}, "notes": ["A carrier's mass is the harmonic mean over directions.", "The distance to the next band is the least at one k-point, among the states within 0.1 eV of the edge.", "A density-of-states mass is that of one band with both spins which would hold as many carriers.", "The moments are held in their order, which a real crystal may have lost at 300 K. Another order, even of nearly the same energy, can halve or double a heavy mass.", "Values are capped at 50 mₑ. A heavier mass is only rough, and the interpolation's noise can make it far too light.", "These masses can depend strongly on the U, and with the same U two codes differed by a quarter in one of our tests. Real carriers in such a crystal may hop as small polarons, which are left out.", "Coordinates of k are in the reciprocal axes of the conventional cell.", "The remaining notes are on the crystal's structure and ground state.", "In our tests on five chlorides and bromides, the gap in r²SCAN with a U was up to 1.5 eV too narrow. We have tested no fluoride, whose gap may be several eV too narrow.", "r²SCAN+U can choose the wrong magnetic order, or give one to a crystal that really has none.", "With a U, an order of the d orbitals can distort a crystal far more than it really does."], "caution": "Some of these results are doubtful; see the notes after them.", "structure": {"cell": {"a": 5.189, "b": 5.349, "c": 7.392, "alpha": 98.69, "beta": 110.15, "gamma": 106.46}, "sites": [["Fe", "2i", 0.2485, 0.4995, 0.7466], ["Cr", "1a", 0, 0, 0], ["Cr", "1f", 0.5, 0, 0.5], ["F", "2i", 0.1392, 0.7861, 0.8544], ["F", "2i", 0.2178, 0.6739, 0.4923], ["F", "2i", 0.2569, 0.9603, 0.2343], ["F", "2i", 0.2987, 0.3234, 0.0164], ["F", "2i", 0.3128, 0.2063, 0.6038]], "relaxed_in": "r²SCAN+U (U = 2.5 eV on Fe and 1 eV on Cr)", "starting_structure": "a calculated one from the Alexandria database"}, "values": {"electron_mass_mₑ": 1.5, "electron_masses_by_direction_mₑ": {"along [101]": 0.62, "at 11° from [110]": 4.4, "at 10° from [1−1−1]": 6.1}, "electron_density_of_states_mass_mₑ": 1.5, "effective_density_of_conduction_states_at_300_K_per_cm3": 4.5e+19, "conduction_bottom_at": "Γ", "distance_to_the_next_conduction_band_of_its_spin_eV": 0.21, "distance_to_the_conduction_bottom_of_the_other_spin_eV": 0.06, "hole_mass_mₑ": 17, "hole_masses_by_direction_mₑ": {"along [110]": 6.0, "along [101]": "over 50", "at 16° from [1−1−1]": "over 50"}, "hole_density_of_states_mass_mₑ": 17, "effective_density_of_valence_states_at_300_K_per_cm3": 1.7e+21, "valence_top_at": "zone-boundary point k = (0, 0.5, 0)", "distance_to_the_next_valence_band_of_its_spin_eV": 0.02, "distance_to_the_valence_top_of_the_other_spin_eV": 1.17}, "ground_state": {"method": "r²SCAN+U", "program": "dft", "energy_above_hull_meV_per_atom": 33, "magnetic_order": "ferrimagnetic"}, "notes_on_the_results": {"notes": ["Holes, whose edge lies at the zone-boundary point k = (0, 0.5, 0): 5.98 mₑ along [110], 120 along [101] and 7600 at 16° from [1−1−1], with a harmonic mean of 17.1. Their density-of-states mass, that of one band with both spins which would hold as many carriers as all their valleys do, is 16.9 mₑ. At the edge's own wavevector, the next band of its spin lies 0.08 eV lower. Among the states within 0.1 eV of the edge, that vertical distance falls to about 0.02 eV. The other spin's edge lies about 1.17 eV lower.", "HSE06 puts the valence top at zone-boundary point k = (0.5, 0, −0.5), so the holes' masses may differ from these.", "The remaining notes are on the crystal's structure and ground state.", "The crystal's relaxation moved far from the starting structure.", "The crystal's relaxation began in space group C2/c with 14 atoms in the primitive cell, and didn't keep that symmetry."], "on_the_method": {"known_error": "We have no test on magnets or on bands as narrow as its holes', whose masses depend strongly on the functional and the U, and whose real carriers often hop as small polarons."}}, "run_times": {"this_property": ["r²SCAN+U single point with band energies, 6 runs (14 atoms, 245 k-points, spin-polarised): from 19 s (bands at 1 k-point) to 38 s (bands at 320 k-points) on 16 vCPUs (AMD EPYC), summing to 3.1 min.", "BoltzTraP2, band interpolation and Boltzmann transport (14 atoms, 6 bands, 697 irreducible k-points): 16 s on 4 vCPUs (AMD EPYC).", "Together these used 51 vCPU-minutes."]}}